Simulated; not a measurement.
{"formula": "Ra3Si6O12N2", "space_group": "P-3", "property": "band gap", "method": {"name": "HSE06, without phonons or spin–orbit coupling, but for the values that name the coupling", "program": "dft"}, "notes": ["The change that spin–orbit coupling makes to the gap is from HSE06 made self-consistent with it.", "The remaining notes are on the crystal's structure and ground state.", "Nearly all the compounds of Ra from which the hull is built are copies of like elements' compounds, so a missing competing phase is likelier than usual."], "values": {"band_gap_eV": 6.01, "gap_type": "indirect", "valence_top_at": "A", "conduction_bottom_at": "Γ", "least_direct_gap_eV": 6.32, "least_direct_gap_at": "Γ", "band_gap_with_spin_orbit_eV": 5.99, "least_direct_gap_with_spin_orbit_eV": 6.31}, "structure": {"cell": {"a": 7.58, "c": 6.658}, "sites": [["Ra", "1a", 0, 0, 0], ["Ra", "2d", "1/3", "2/3", 0.1028], ["Si", "6g", 0.1728, 0.4081, 0.6068], ["O", "6g", 0.0139, 0.3181, 0.4147], ["O", "6g", 0.0657, 0.3628, 0.8204], ["N", "2d", "1/3", "2/3", 0.5622]], "relaxed_in": "r²SCAN", "starting_structure": "a guess, made by putting other elements into another crystal's structure, with its cell estimated from like compounds, by learned potentials and a fit to DFT's volumes"}, "ground_state": {"method": "r²SCAN", "program": "dft", "energy_above_hull_meV_per_atom": 0, "band_gap_eV": 5.04, "band_gap_with_spin_orbit_eV": 5.03, "magnetic_order": "none"}, "notes_on_the_results": {"on_the_method": {"known_error": "In our tests on 19 crystals other than halides to which it gave over 6 eV, HSE06 missed the measured gap, mostly an edge of absorption, by 0.65 eV on average, and was usually too narrow."}}, "run_times": {"this_property": ["HSE06 single point with band energies (23 atoms, 18 k-points, bands at 2 k-points): 24 s on 32 vCPUs (Intel Xeon).", "HSE06 single point with band energies (23 atoms, 12 k-points, bands at 1 k-point): 24 s on 16 vCPUs (Intel Xeon).", "HSE06+SOC single point with band energies (23 atoms, 12 k-points, bands at 1 k-point): 9.3 min on 32 vCPUs (Intel Xeon).", "Together these used 5.3 vCPU-hours."]}}